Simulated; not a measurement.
{"formula": "Ba9La2S12", "space_group": "C2/m", "property": "effective masses", "method": {"name": "r²SCAN+rVV10 without spin–orbit coupling or phonons, as the bare bands' conductivity masses, averaged over each edge's carriers at 300 K", "program": "The DFT code and BoltzTraP2 26.3.1", "known_error": "We have no test on bands as narrow as its holes', whose masses depend strongly on the functional, and whose real carriers often hop as small polarons, while in our tests the electrons' masses of 12 semiconductors were 8% off HSE06's."}, "notes": ["A carrier's mass is the harmonic mean over directions.", "The distance to the next band is the least at one k-point, among the states within 0.1 eV of the edge.", "A density-of-states mass gives the effective density of states at 300 K, and can lie under the conductivity mass where a band isn't parabolic.", "The calculated cell is nearly 3 copies of a smaller one. That folds the bands, so the next band can be the same one, brought from another wavevector.", "The remaining notes are on the crystal's structure and ground state.", "The gap in r²SCAN+rVV10 is typically 20 to 30% too narrow, by our tests."], "caution": "Some of these results are doubtful; see the notes after them.", "structure": {"cell": {"a": 7.716, "b": 13.362, "c": 14.67, "beta": 100.1}, "sites": [["Ba", "2a", 0, 0, 0], ["Ba", "4g", 0, 0.3305, 0], ["Ba", "4i", 0.2591, 0, 0.741], ["Ba", "8j", 0.2406, 0.3395, 0.7407], ["La", "4h", 0, 0.1667, 0.5], ["S", "4i", 0.0972, 0, 0.3874], ["S", "4i", 0.3757, 0, 0.1253], ["S", "8j", 0.123, 0.1664, 0.8685], ["S", "8j", 0.1451, 0.3173, 0.3874]], "relaxed_in": "r²SCAN+rVV10", "starting_structure": "a calculated one from the Materials Project"}, "values": {"electron_mass_mₑ": 0.55, "electron_masses_by_direction_mₑ": {"along b": 0.52, "at 3° from a": 0.53, "at 3° from the normal to the ab plane": 0.6}, "electron_density_of_states_mass_mₑ": 1.3, "effective_density_of_conduction_states_at_300_K_per_cm3": 3.7e+19, "distance_to_the_next_conduction_band_eV": 0.31, "hole_mass_mₑ": 4.0, "hole_masses_by_direction_mₑ": {"at 3° from the normal to the bc plane": 3.3, "along b": 3.6, "at 3° from c": 5.7}, "hole_density_of_states_mass_mₑ": 3.4, "effective_density_of_valence_states_at_300_K_per_cm3": 1.6e+20, "distance_to_the_next_valence_band_eV": 0.0}, "ground_state": {"method": "r²SCAN+rVV10", "program": "dft", "energy_above_hull_meV_per_atom": 51, "magnetic_order": "none"}, "notes_on_the_results": {"notes": ["A check of the slopes at some points suggests that the interpolation makes the holes about 10% too heavy."]}, "run_times": {"this_property": ["r²SCAN+rVV10 single point with band energies, 6 runs (23 atoms, 12 k-points): from 14 s (bands at 24 k-points) to 90 s (bands at 320 k-points) on 16 vCPUs (AMD EPYC), summing to 6.3 min.", "BoltzTraP2, band interpolation and Boltzmann transport (23 atoms, 14 bands, 520 irreducible k-points): 16 s on 4 vCPUs (Intel Xeon).", "Together these used 1.7 vCPU-hours."]}}